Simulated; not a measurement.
{"step": "AlI* + H* → Al* + HI*", "face": "θ-CuAl₂(001)", "about": "Part of a network of reactions for the thermal atomic layer deposition of CuAl2 on itself. The slab was cut from the crystal at rev-vdW-DF2's lattice (a = 6.044, c = 4.870 Å), and is 7.1 Å thick, with its lowest 55% of atoms held and Al outermost. In rev-vdW-DF2 it had the lowest surface energy of 29 endings of 9 low-index faces that aren't polar, each in its smallest cell, at chemical potentials midway between those of the film's equilibria with its two neighbouring solids. In rev-vdW-DF2's tests of this slab with Cl, CO and an adatom, a finer k-mesh than the energies' moved an energy of adsorption by up to 0.07 eV (5.8%), a wider cell (where the site was the same) by 0.02 eV (1.8%), and more held layers by 0.10 eV (8.0%), where the percentages are of those energies' mean size. The film is taken to be this form of the crystal, though it may grow in another, or be amorphous.", "method": "Plane-wave PAW DFT in our DFT code. rev-vdW-DF2 made the structures and vibrations, from starts that learned potentials proposed, and r²SCAN+rVV10, optB88-vdW and RPBE are single points on those structures. optB88-vdW is close kin to rev-vdW-DF2, so their agreement shows little, and RPBE has no dispersion, so it binds large fragments too weakly. A star marks what is adsorbed. Each fragment is alone in its cell on a clean face, where a film that grows is crowded and rough. Energies are electronic, with no zero-point energy unless they say so. The slab is Al64Cu24, with its lowest 48 atoms held, in a cell of 1.46 nm² by 25 Å, with a dipole correction. Its k-mesh is 3×3 for structures and 3×3 for energies, which are extrapolated from a Gaussian smearing of 0.2 eV. Each energy had a search for lower electronic states. rev-vdW-DF2's also tested for a magnet, and the other methods have spin only where it found one. Reactants and products are each at their lowest found, and apart, from runs that aren't among those timed here.", "search": "The learned potential PET-MAD began 36 scans and 80 guesses with the bonds half made, and refined the lowest.", "known_errors": ["Against 9 binding energies of H, O and small molecules on Ru, Rh and Ir, derived from measurements, the mean absolute error was 0.33 eV (29% of the mean size) in rev-vdW-DF2, 0.49 (43%) in r²SCAN+rVV10, 0.33 (29%) in optB88-vdW and 0.29 (25%) in RPBE. In rev-vdW-DF2, all of them were too strong. RPBE's error is mostly that of NH₃ and two alkanes, which it binds too weakly or not at all. In rev-vdW-DF2, 7 differences between them of over 0.2 eV (0.61 on average) were 25% off, and 100% had the right sign. So rev-vdW-DF2 missed our pass mark (0.2 eV and 25%, with differences under 50% off and 85% right in sign). Trends between faces are barely tested. No measured case had a halogen, a precursor or a large ligand, or was on Mo or a compound.", "In all 26 whole reactions that were checked against tabulated enthalpies (of metal halides, carbonyls and RuO₄), all four methods put the way from the gaseous precursor to the film too far uphill, by a mean 1.6 to 1.9 eV a molecule (47% to 57% of the mean size). Their spread doesn't show this error, and how it's shared among the steps is unknown.", "A random 162 steps were searched again on PET-MAD alone, about three times as hard and from another seed. In rev-vdW-DF2 its top was over 0.1 eV lower (about 14% of a typical barrier) in 24, and that much higher in 11. Only 10 of the lower ones were converged saddles that lead to the products, and those were at most 0.5 eV lower.", "As a test of the program alone, VASP made r²SCAN+rVV10 single points on the same structures for 1099 steps of smaller fragments without spin. Its barriers differed from our DFT code's by a mean 0.004 eV (0.6% of their mean size), and by at most 0.03."], "outcome": "Its barrier is unknown, which doesn't show that the step is slow. The search with the potential found no path from these reactants to these products.", "reaction_energy_eV": {"rev-vdW-DF2": 1.25, "r²SCAN+rVV10": 1.29, "optB88-vdW": 1.33, "RPBE": 1.18, "range": "0.15 eV, 12% of their mean size (0.08 eV without RPBE)", "signs": "agree"}, "run_times": ["a search for a fragment's poses with the learned potential PET-MAD (90 atoms): 160 s on 16 vCPUs (AMD EPYC).", "a search for a step's saddles with the learned potential PET-MAD (91 atoms): 2,775 s on 16 vCPUs (AMD EPYC)."]}